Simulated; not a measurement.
{"film": "amorphous Ga–Zn oxide (Ga:Zn = 5:1)", "defect": "one H in an oxygen vacancy", "method": "Plane-wave PAW DFT in VASP 6.6.1, with the potentials In_d, Ga_d_GW, Zn, O and H, at 450 eV, in a periodic amorphous cell of about 72 metal atoms, made self-consistent at the one k-point (¼, ¼, ¼). Each run begins with a rough one in PBEsol, which in a charged cell gives a BRMIX warning, as it starts from neutral atoms. Every run is a single point at a structure that r²SCAN relaxed in our DFT code, in a cell that a learned potential had quenched. A defect's structure is a minimum from a search about one site. It needn't be the lowest there, nor its charge the stable one. The cell has one defect for about 100 O, and a uniform background cancels any charge. Its O are matched to the perfect film's by the least movement, which also names any vacant site, and a distance from the defect is from the nearest of that site and its H. r²SCAN and LAK are meta-GGAs, and HSE06 is a screened hybrid. A quadrupole coupling, as NMR sees it, is C_Q = eQV_zz/h, where V_zz is the largest principal value in size of the electric field gradient at the nucleus, with the atoms at rest and no spin. η is that tensor's asymmetry, from 0 to 1, and near 1 the sign of C_Q means little. Q is 2.85783 for ²H, −25.58 for ¹⁷O, 772 for ¹¹⁵In, 107 for ⁷¹Ga and 122 for ⁶⁷Zn, in mb (Pyykkö, Mol. Phys. 116, 1328, 2018), the last good to 8%. The cores are frozen, so their polarisation is left out. The atoms described are any H, any hydroxyl's O, the nearest metal to any H on metal and, where electrons are trapped, the nearby metal or pair of metals whose spheres gain most s electrons in r²SCAN. Beside an H, those must also match the metals that hold the electrons in our DFT code. If that leaves no O or no metal, the most changed one is added, which is that within 4 Å whose 1s level the defect moves most, up or down. In, Ga and Zn count as bonded to O within 2.65, 2.35 and 2.5 Å, and to H within 2.45, 2.2 and 2.25, and H to O within 1.3.", "film's_making": "The film is modelled by 8 cubic, periodic and stoichiometric cells of 174 atoms, with no surface and no hydrogen of their own. A learned potential cooled each from a melt, at 10 K/ps from 1,900 to 700 K, at no pressure. r²SCAN relaxed the cells to zero pressure, though a cube keeps a shear stress of about 1 GPa, and aged them: it put a vacancy (neutral, and +2) or a proton at each O, or a hydride beside each metal atom, relaxed, undid that and relaxed again, and kept any form that was over 0.04 eV lower with no O–O or metal–metal bond. A wider search can still find lower ones. A sputtered or ALD film isn't made so, and its structure may differ.", "known_errors": "Against PySCF's r²SCAN with all electrons in 11 small molecules, the gradients at In, Ga and Zn were on average 10 to 12% too small with the usual potentials, and 2 to 4% with semicore ones, which free the next s and p shells. With either they were about 4% too small at O, and 3% too large at H. In four cells of amorphous InGaZnO₄, semicore potentials raised In's by 10%, Ga's by 9% and Zn's by 4%. No value here is corrected for that. In five defects' cells with the usual potentials, a cutoff of 600 eV or four k-points moved an element's in r²SCAN by under 1% on average. No larger cell was tried, and no second code has repeated a film.", "lab_check": "Against seven measured couplings of Zn, Ga and O in crystalline oxides and hydroxides, r²SCAN's median miss was 20%, which misses our bar of 15%, LAK's 20% and HSE06's 18%. r²SCAN's were 20 to 26% too small at three Ga, 43% at the one Zn, and up to 17% too large at three O. With semicore potentials, which we tried afterwards, its median miss was 18%. We found none at In or H, or in a film.", "series": "Quadrupole couplings: single H atoms in oxygen vacancies in amorphous Ga–Zn oxide (Ga:Zn = 5:1)", "cell": {"name": "cell 1, site 151", "atoms_with_no_defect": "Ga60 Zn12 O102", "side_Å": 12.77, "film's_density_g/cm³": 5.2}, "charge": "−1", "hydrogen_is": "H on metal", "metals_about_the_vacant_site_in_the_perfect_film": "Ga2Zn2", "atoms_within_4_Å_of_the_defect_or_described_below,_by_their_numbers_in_this_cell,_xyz_in_Å": "the vacant site: 1.19 -2.75 -2.55; H 173: 0.00 0.00 0.00; Ga 29: 0.71 -1.45 -2.96; Ga 48: -1.24 -0.57 -0.74; Ga 56: 1.31 -3.45 -4.10; O 143: 1.27 -1.63 -1.16; Zn 69: 0.56 1.81 -0.34; Ga 3: 2.51 -2.96 -0.96; Zn 62: 2.00 -0.66 0.43; O 154: -0.36 1.81 1.42; O 156: 2.25 1.25 0.32; O 87: -2.45 0.78 -0.41; O 73: 3.87 -2.34 -2.26; O 167: 1.40 -0.68 2.31; O 99: 2.20 -0.26 -3.39; Ga 35: 0.43 0.82 2.71; O 88: -1.04 -0.90 -2.53; O 157: -1.56 -2.40 -0.44; O 118: 2.05 -5.17 -3.93; Ga 38: 3.55 -1.44 -3.87; O 79: 2.83 -2.71 -5.13; O 129: 1.07 -4.10 0.20; O 162: -0.23 -3.72 -5.11; O 92: 0.27 2.04 -2.31; O 96: 3.15 -4.80 -1.13; O 146: -0.06 -0.75 -4.79; O 168: -1.51 -4.64 -2.54; Ga 57: -2.18 1.91 1.59; Ga 47: 3.53 -5.48 -2.81; Ga 16: -2.43 -3.12 -1.90; O 121: -0.69 -2.83 2.28; Ga 54: -0.65 -3.65 0.65; O 141: 3.14 -2.26 0.66; O 89: -0.69 -0.34 3.73; O 172: 0.71 3.81 -0.23; Ga 4: 0.45 -1.86 3.39; Ga 51: -1.33 -5.09 -4.48; O 93: -3.23 0.62 2.26", "about_this_form": ["A wider search in r²SCAN has since found a lower form at this site and charge.", "Its H is bonded as at charge +1, and metals nearby trap the two further electrons. Except in Ga-rich films with no In, such forms nearly always lie over their site's form at +1 in HSE06, even with the Fermi level at the conduction edge."], "nuclei": [{"nucleus": "²H of atom 173", "is": "an H on metal", "neighbours_(and_how_many_O_each_metal_has)": "Ga at 1.55 Å (3 O), Zn at 1.93 Å (4 O), Zn at 2.15 Å (4 O); nearest O at 2.33 and 2.37 Å", "C_Q_MHz": {"r²SCAN": 0.085, "LAK": 0.088, "HSE06": 0.085}, "η": {"r²SCAN": 0.24, "LAK": 0.23, "HSE06": 0.26}}, {"nucleus": "¹⁷O of atom 143", "is": "the most changed O within 4 Å", "neighbours_(and_how_many_O_each_metal_has)": "Ga at 1.83 Å (5 O), Ga at 1.90 Å (4 O), Zn at 1.99 Å (4 O)", "from_the_defect_Å": 1.79, "in_the_perfect_film": "Ga at 1.90 Å (5 O), Ga at 1.92 Å (5 O), Zn at 2.01 Å (4 O), Zn at 2.12 Å (5 O)", "moved_from_there_Å": 1.47, "in_the_perfect_film_in_r²SCAN": {"C_Q_MHz": 2.4, "η": 0.44}, "C_Q_MHz": {"r²SCAN": 4.79, "LAK": 4.45, "HSE06": 4.93}, "η": {"r²SCAN": 0.34, "LAK": 0.37, "HSE06": 0.36}}, {"nucleus": "⁷¹Ga of atom 48", "is": "the nearest metal to an H on metal", "neighbours": "O at 1.84, 1.84 and 1.88 Å; H at 1.55 Å; nearest metal Zn at 3.01 Å", "from_the_defect_Å": 1.55, "in_the_perfect_film": "O at 1.83, 1.87, 1.90, 2.00 and 2.18 Å; nearest metal Zn at 2.88 Å", "moved_from_there_Å": 0.27, "in_the_perfect_film_in_r²SCAN": {"C_Q_MHz": 23.1, "η": 0.83}, "C_Q_MHz": {"r²SCAN": 20.6, "LAK": 20.4, "HSE06": 21.0}, "η": {"r²SCAN": 0.91, "LAK": 0.91, "HSE06": 0.9}}, {"nucleus": "⁷¹Ga of atom 56", "is": "a metal with a share of the trapped electrons", "neighbours": "O at 1.86, 1.88 and 1.98 Å; nearest metal Ga at 2.38 Å", "from_the_defect_Å": 1.7, "in_the_perfect_film": "O at 1.81, 1.83, 1.86 and 1.88 Å; nearest metal Ga at 3.04 Å", "moved_from_there_Å": 0.18, "s_electrons_gained_in_r²SCAN": 0.14, "in_the_perfect_film_in_r²SCAN": {"C_Q_MHz": -10.4, "η": 0.64}, "C_Q_MHz": {"r²SCAN": -28.2, "LAK": -29.7, "HSE06": -29.7}, "η": {"r²SCAN": 0.74, "LAK": 0.7, "HSE06": 0.72}}, {"nucleus": "⁷¹Ga of atom 29", "is": "a metal with a share of the trapped electrons", "neighbours": "O at 1.89, 1.90, 1.95 and 2.10 Å; nearest metal Ga at 2.38 Å", "from_the_defect_Å": 1.45, "in_the_perfect_film": "O at 1.87, 1.92, 1.92, 1.93 and 1.94 Å; nearest metal Ga at 2.90 Å", "moved_from_there_Å": 0.53, "s_electrons_gained_in_r²SCAN": 0.09, "in_the_perfect_film_in_r²SCAN": {"C_Q_MHz": 12.0, "η": 0.4}, "C_Q_MHz": {"r²SCAN": -12.6, "LAK": -13.8, "HSE06": -13.3}, "η": {"r²SCAN": 0.93, "LAK": 0.84, "HSE06": 0.91}}], "other_atoms_within_4_Å": {"columns": "the atom (and its neighbours), its distance from the defect in Å, C_Q in MHz in the perfect film in r²SCAN, the same here in r²SCAN, LAK and HSE06, and η here in r²SCAN", "rows": ["Zn 69 (4 O and 1 H, was 5 O) 1.93 27.8 -12.1 -12.2 -12.4 0.79", "Ga 3 (5 O) 2.08 -19.2 -19.1 -19.3 -20.0 0.62", "Zn 62 (4 O and 1 H, was 4 O) 2.15 -29.5 26.1 26.5 26.5 0.62", "O 154 (Ga2Zn, was Ga3Zn) 2.33 2.58 5.22 4.92 5.37 0.53", "O 156 (GaZn2, was Ga2Zn2) 2.59 -2.10 5.09 4.77 5.24 0.72", "O 87 (Ga3) 2.60 -5.42 4.87 4.50 5.07 0.91", "O 73 (Ga3) 2.73 5.85 6.01 5.67 6.17 0.47", "O 167 (Ga2Zn) 2.78 3.04 4.01 3.70 4.16 0.46", "O 99 (Ga3) 2.82 6.11 6.42 6.04 6.60 0.76", "Ga 35 (4 O, was 5 O) 2.86 14.9 20.9 21.1 21.5 0.52", "O 88 (Ga3, was Ga4) 2.88 1.60 4.63 4.38 4.79 0.28", "O 157 (Ga3) 2.90 6.18 6.54 6.16 6.71 0.05", "O 118 (Ga2Zn) 2.91 4.64 4.12 3.83 4.27 0.49", "Ga 38 (4 O) 3.01 -12.8 -11.7 -11.7 -12.2 0.62", "O 79 (Ga3Zn) 3.06 2.80 -1.94 -1.88 -2.03 0.69", "O 129 (Ga3) 3.07 5.89 -5.81 -5.44 -6.07 0.88", "O 162 (Ga3) 3.08 5.56 5.29 5.02 5.50 0.43", "O 92 (Ga2Zn) 3.10 5.28 5.93 5.64 6.04 0.52", "O 96 (Ga3) 3.17 5.52 5.63 5.34 5.78 0.43", "O 146 (Ga3) 3.25 4.25 -4.25 -4.03 -4.42 0.90", "O 168 (Ga3) 3.29 5.67 5.35 5.03 5.50 0.36", "Ga 57 (5 O) 3.31 24.3 -30.8 -31.0 -32.2 0.82", "Ga 47 (4 O) 3.61 11.4 7.2 7.2 -7.5 0.99", "Ga 16 (4 O, was 5 O) 3.69 -17.7 -18.4 -18.5 -19.1 0.74", "O 121 (Ga2Zn) 3.70 5.83 5.80 5.41 5.99 0.48", "Ga 54 (4 O) 3.77 10.0 14.6 14.7 15.2 0.38", "O 141 (GaZn3) 3.79 3.68 -2.81 -2.72 -2.92 0.41", "O 89 (Ga3) 3.80 5.76 5.91 5.56 6.07 0.57", "O 172 (Ga2Zn) 3.88 4.65 -4.08 -3.86 -4.24 0.97", "Ga 4 (5 O) 3.89 12.8 13.6 13.6 14.0 0.74", "Ga 51 (5 O) 3.94 -15.6 13.8 13.8 14.2 0.92", "O 93 (Ga2) 3.99 5.57 5.85 5.47 6.01 0.60"]}, "run_times": ["r²SCAN ground state, with core levels and field gradients, in VASP, 2 runs (174 atoms): 551 to 821 s each on 16 vCPUs (AMD EPYC, Intel Xeon).", "LAK ground state, with core levels and field gradients, in VASP (174 atoms): 529 s on 16 vCPUs (AMD EPYC).", "HSE06 ground state, with core levels and field gradients, in VASP (174 atoms): 4,369 s on 16 vCPUs (AMD EPYC)."]}